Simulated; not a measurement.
{"formula": "Zn2SnO4", "space_group": "P4_122", "property": "a dopant's or impurity's charge states, levels and formation energy", "of": {"defect": "Ba on Sn's site"}, "series": ["Guests on Sn's site in Zn2SnO4 (P4_122)", "Ba on Sn's site in different crystals"], "results": {"r²SCAN": {"method": {"name": "r²SCAN supercell at one k-point, searched from several starting structures in PBEsol, corrected for its size, and set against HSE06's band edges, with the energies of the states that are stable or nearly so from a larger supercell of 280 atoms", "program": "VASP 6.6.1 for the supercells and the alignment of the band edges, and our DFT code for the host's permittivities, gap in HSE06 and competing phases, with our own scripts for the search, the relaxations and the size correction", "known_error": "As it's run here, against 16 measured levels of s and p elements on a site (12 in Si or Ge), this method was 0.09 eV off on average, or 7% of the gap (34% at worst), where guessing mid-gap is 31% off. That passed our mark. It gave no value for 2 more. The tests of the method as it's run here weren't blind: the calculation, and our rules for which values count, were refined after results on those cases had been seen, though nothing was fitted to them. Formation energies were checked only for 8 interstitial 3d metals in Si, and were 0.43 eV (16%) from measured ones on average, and mostly too low.", "formation_energies": "They are VASP's, all raised by 0.07 eV, which is our DFT code's difference from it on single points at a charge of −1, each with its own elements. That is because VASP's PAW files here are lighter. At a charge of +4 the shifted energy still lies about 0.27 eV above our DFT code's."}, "values": {"host_band_gap_in_HSE06_eV": 3.27, "stable_charges": [3, 1, -1, -2], "further_charges_may_be_stable": true, "transition_levels": [{"charges": "+3/+1", "above_valence_band_eV": 0.54, "below_conduction_band_eV": 2.73}, {"charges": "+1/-1", "above_valence_band_eV": null, "below_conduction_band_eV": null}, {"charges": "-1/-2", "above_valence_band_eV": 1.96, "below_conduction_band_eV": 1.31}], "formation_energy_with_fermi_level_at_valence_band_top_eV": {"+3": 4.08, "+1": 5.16, "-1": 7.43, "-2": 9.38}, "formation_energy_with_fermi_level_in_mid_gap_eV": 5.79, "growth_for_these_energies": {"favours_the_defect": "most", "chemical_potentials_from_elements_at_0_K_eV": {"Ba": -5.59, "Sn": -3.41}, "in_equilibrium_with": ["the phases into which the crystal would decompose, in its place", "O₂ gas at 1000 K and 1 bar", "solid SnO₂ from the Materials Project", "solid BaSnO₃ from the Materials Project"]}, "unpaired_electrons": {"+3": 1, "+1": 1, "-1": 1, "-2": 0}, "capture_of_a_carrier": {"charge_before": -2, "captures": "hole", "zero_phonon_line_eV": 1.96, "relaxation_energy_eV": 0.46, "mean_phonon_energy_meV": null, "huang_rhys_factor": null, "classical_barrier_to_nonradiative_capture_eV": 1.2, "emission_peak_if_radiative_eV": 1.49, "emission_width_at_300_K_eV": null}}, "bader_charges": {"method": "Bader's partition of r²SCAN's density in our DFT code, on VASP's structures and spins, in units of e. They are usually much smaller than formal charges.", "by_the_cell's_charge": {"+4": {"guest": 1.6, "atom_that_it_replaces": 2.53, "nearest_neighbours": [{"element": "O", "count": 7, "mean_charge": -1.06, "in_the_perfect_crystal": -1.31}]}, "+3": {"guest": 1.59, "atom_that_it_replaces": 2.53, "nearest_neighbours": [{"element": "O", "count": 7, "mean_charge": -1.08, "in_the_perfect_crystal": -1.31}]}, "+1": {"guest": 1.55, "atom_that_it_replaces": 2.53, "nearest_neighbours": [{"element": "O", "count": 5, "mean_charge": -1.13, "in_the_perfect_crystal": -1.31}]}, "−1": {"guest": 1.53, "atom_that_it_replaces": 2.53, "nearest_neighbours": [{"element": "O", "count": 6, "mean_charge": -1.25, "in_the_perfect_crystal": -1.31}]}, "−2": {"guest": 1.47, "atom_that_it_replaces": 2.53, "nearest_neighbours": [{"element": "O", "count": 6, "mean_charge": -1.32, "in_the_perfect_crystal": -1.31}]}}}, "second_code": {"method": "Our DFT code repeated the stable states in r²SCAN as single points on VASP's structures and spins, with its own PAW files and its own energies of the elements. It then searched each for a lower electronic state, with the spin free and the atoms held. The structures, the band edges, any change in a larger supercell and any hydrogen-like estimate are taken from the first calculation, so those aren't checked.", "levels_above_valence_band": {"(+3/+1)": {"VASP_eV": 0.54, "dft_eV": 0.6, "difference_as_percent_of_the_gap": 1.7}, "(−1/−2)": {"VASP_eV": 1.96, "dft_eV": 1.97, "difference_as_percent_of_the_gap": 0.4}}, "formation_energy_from_the_elements_in_mid_gap": {"VASP_eV": 3.55, "dft_eV": 3.62, "difference_as_percent": 1.9}, "search_by_charge": {"+4": "It found a state 0.08 eV below its first run, with opposed moments and no net spin.", "+3": "It found no state more than 0.05 eV lower.", "+1": "It found no state more than 0.05 eV lower.", "−1": "It found no state more than 0.05 eV lower.", "−2": "It found no state more than 0.05 eV lower."}}, "g0w0": {"method": "Our DFT code ran G₀W₀ from r²SCAN, without spin–orbit coupling, on the host's own cell, with a k-mesh of 3×3×2, and on the defect's closed shells, with the supercell's 112 sites and one k-point. A closed shell's quasiparticle gives the level with the atoms held, and our own code corrects that for the cell's size, taking its charge as a point. VASP's energy of the relaxation that follows is added where an electron leaves, and subtracted where one arrives. A level that takes several electrons at once is the mean of its steps. These levels weren't converged in the cell's size or checked against measurements, and a d or f level can depend strongly on the functional from which G₀W₀ starts.", "host's_gap_eV": 3.85, "levels": {"(−1/−2)": {"r²SCAN's_level_as_percent_of_HSE06's_gap": 60, "G₀W₀'s_level_above_its_valence_band_eV": 1.89, "as_percent_of_its_gap": 49, "steps": [{"from_charge": -2, "to_charge": -1, "G₀W₀'s_level_with_the_atoms_held_eV": 1.55, "r²SCAN's_relaxation_energy_eV": 0.46, "change_in_a_larger_supercell_eV": -0.13}]}}}}, "HSE06": {"method": {"name": "HSE06 supercell at one k-point, with the atoms relaxed from where r²SCAN left them after a search in PBEsol, and also from where the other hybrid did, and corrected for its size, with r²SCAN's changes of energy in a larger supercell of 280 atoms", "program": "Our DFT code, after the semilocal runs in VASP 6.6.1, with our own scripts for the search, the relaxations and the size correction", "known_error": "As it's run here, against 18 measured levels of s and p elements on a site (13 in Si or Ge), this method was 0.08 eV off on average, or 9% of the gap (36% at worst), and mostly too high, where guessing mid-gap is 32% off. That passed our mark. The tests of the method as it's run here weren't blind: the calculation, and our rules for which values count, were refined after results on those cases had been seen, though nothing was fitted to them."}, "values": {"host_band_gap_eV": 3.31, "stable_charges": [3, 1, -1, -2], "further_charges_may_be_stable": true, "transition_levels": [{"charges": "+3/+1", "above_valence_band_eV": 0.67, "below_conduction_band_eV": 2.64}, {"charges": "+1/-1", "above_valence_band_eV": 1.31, "below_conduction_band_eV": 2.0}, {"charges": "-1/-2", "above_valence_band_eV": 1.7, "below_conduction_band_eV": 1.61}], "capture_of_a_carrier": {"charge_before": -2, "captures": "hole", "zero_phonon_line_eV": 1.7, "relaxation_energy_eV": 0.75, "mean_phonon_energy_meV": 40, "huang_rhys_factor": 18.6, "classical_barrier_to_nonradiative_capture_eV": 0.3, "emission_peak_if_radiative_eV": 0.95, "emission_width_at_300_K_eV": 0.51}}}, "DD-RSH-CAM": {"method": {"name": "DD-RSH-CAM supercell at one k-point, with the atoms relaxed from where r²SCAN left them after a search in PBEsol, and also from where the other hybrid did, and from its own state with a further hole, and corrected for its size, with r²SCAN's changes of energy in a larger supercell of 280 atoms", "program": "Our DFT code, after the semilocal runs in VASP 6.6.1, with our own scripts for the search, the relaxations and the size correction", "known_error": "As it's run here, against 16 measured levels of s and p elements on a site (13 in Si or Ge), this method was 0.10 eV off on average, or 10% of the gap (42% at worst), and mostly too high, where guessing mid-gap is 31% off. That passed our mark. It gave no value for 2 more. The tests of the method as it's run here weren't blind: the calculation, and our rules for which values count, were refined after results on those cases had been seen, though nothing was fitted to them."}, "values": {"host_band_gap_eV": 4.78, "stable_charges": [4, 3, 2, 0, -1, -2], "further_charges_may_be_stable": true, "transition_levels": [{"charges": "+4/+3", "above_valence_band_eV": 1.1, "below_conduction_band_eV": 3.68}, {"charges": "+3/+2", "above_valence_band_eV": 1.58, "below_conduction_band_eV": 3.2}, {"charges": "+2/0", "above_valence_band_eV": 1.93, "below_conduction_band_eV": 2.84}, {"charges": "0/-1", "above_valence_band_eV": 2.63, "below_conduction_band_eV": 2.15}, {"charges": "-1/-2", "above_valence_band_eV": 3.03, "below_conduction_band_eV": 1.75}], "capture_of_a_carrier": {"charge_before": -1, "captures": "hole", "zero_phonon_line_eV": 2.63, "relaxation_energy_eV": 1.11, "mean_phonon_energy_meV": 46, "huang_rhys_factor": 24.0, "classical_barrier_to_nonradiative_capture_eV": 0.52, "emission_peak_if_radiative_eV": 1.52, "emission_width_at_300_K_eV": 0.63}}}}, "agreement": "The functionals r²SCAN, HSE06 and DD-RSH-CAM agree that this defect can turn positive (a donor level) or negative (an acceptor level), but not on its charges: in r²SCAN and HSE06 it is stable at a charge of +3, +1, −1 and −2; in DD-RSH-CAM at +4, +3, +2, 0, −1 and −2. A level counts here however deep it is, and needn't dope the crystal. In r²SCAN a state at a disputed charge isn't counted, so that difference may not be real. Further charges may be stable in each. Of the levels that can be compared, (−1/−2) differs most: r²SCAN, HSE06 and DD-RSH-CAM put it 60%, 51% and 63% of the way up their gaps, and differ by 12% of the gap. Levels that aren't settled in r²SCAN are left out of this comparison, and may differ more. These results aren't independent: the hybrids start from r²SCAN's structures and spins, from each other's, or from their own with a further hole, and try no other charge, and r²SCAN takes HSE06's band edges.", "formation_energy_from_the_elements_in_mid_gap": {"about": "The guest comes from its element at 0 K, and any atom that it replaces returns to its own, so no compound limits their chemical potentials. The Fermi level is in the middle of HSE06's gap, and each method has its own lowest charge there. The elements have r²SCAN's structures and magnetic orders in each method, but for weak moments and moves worth under 0.05 eV, and any change that r²SCAN found in a larger supercell is added in each, unless the notes on HSE06 say otherwise. Unless it's noted otherwise, the r²SCAN and rev-vdW-DF2 values are VASP's, shifted by our DFT code's difference from it on single points in r²SCAN. The HSE06 value comes from the same code and supercells as its levels, with no dispersion forces. The rev-vdW-DF2 value comes from single points in VASP on r²SCAN's structures and spins, at each charge within 0.5 eV of the lowest in r²SCAN. HSE06's and rev-vdW-DF2's formation energies haven't been checked against measurements.", "r²SCAN": {"program": "VASP, shifted towards our DFT code", "charge": -1, "energy_eV": 3.62}, "HSE06": {"program": "our DFT code", "charge": -1, "energy_eV": 4.05, "by_charge_with_fermi_level_at_valence_band_top_eV": {"+3": 1.74, "+1": 3.08, "−1": 5.7, "−2": 7.4}}, "rev-vdW-DF2": {"program": "VASP, shifted towards our DFT code", "charge": -1, "energy_eV": 3.26}, "agreement": {"on_the_sign": "they agree", "spread_eV": 0.79, "spread_as_percent_of_the_mean_size": 22}}, "explaining_quantities": {"about": "These are for the first supercell, and the charges that came out stable, except those whose energy is only an estimate. Each functional relaxes from the last one's structure, and stops once it's predicted to gain under 8 meV more (16 in r²SCAN, after its first step), so distances may be a few hundredths of an Å off its own minimum, or still the last one's. One k-point can split bonds that should be equal, by as much as 6% for a soft centre in a narrow gap, and so a splitting of that size doesn't show a real distortion. A guest's move off its site may be false too. Orbitals are Kohn–Sham ones at the supercell's one k-point, which misses the band edges, and count from that functional's own valence-band top with no correction for the cell's charge, so they aren't transition levels. The nearest atoms needn't all be bonded.", "host_band_edges_on_r²SCAN's_structure_with_the_mean_potentials_aligned": {"r²SCAN": {"valence_band_top_eV": 0.0, "conduction_band_bottom_eV": 2.01}, "HSE06": {"valence_band_top_eV": -0.96, "conduction_band_bottom_eV": 2.31}}, "host_static_permittivity_in_r²SCAN_principal_values": [10.9, 10.9, 10.9], "r²SCAN": {"moments_and_shares": "within VASP's atomic spheres", "nearest_atoms_of_the_replaced_atom_Å": {"O": [2.04, 2.04, 2.08, 2.08, 2.11, 2.11]}, "by_charge": {"+4": {"is_settled": false, "nearest_atoms_Å": {"O": [2.51, 2.59, 2.6, 2.61, 2.88, 2.9, 3.03]}, "guest_off_its_site_Å": 1.2, "largest_move_of_a_host_atom_Å": 2.35, "the_cell's_moment_μB": 0, "highest_filled_orbital": {"eV": -0.02, "percent_on_the_guest": 0}, "lowest_empty_orbital": {"eV": 0.08, "percent_on_the_guest": 0}}, "+3": {"nearest_atoms_Å": {"O": [2.49, 2.55, 2.57, 2.59, 2.92, 2.93, 2.96]}, "guest_off_its_site_Å": 1.13, "largest_move_of_a_host_atom_Å": 2.38, "the_cell's_moment_μB": 1, "moment_on_the_guest_μB": 0.01, "highest_filled_orbital": {"eV": 0.08, "percent_on_the_guest": 0}, "lowest_empty_orbital": {"eV": 0.65, "percent_on_the_guest": 1}}, "+1": {"nearest_atoms_Å": {"O": [2.37, 2.61, 2.66, 2.75, 2.82, 2.98]}, "guest_off_its_site_Å": 1.58, "largest_move_of_a_host_atom_Å": 2.48, "the_cell's_moment_μB": 1, "moment_on_the_guest_μB": 0.0, "highest_filled_orbital": {"eV": 0.31, "percent_on_the_guest": 1}, "lowest_empty_orbital": {"eV": 0.81, "percent_on_the_guest": 1}}, "-1": {"nearest_atoms_Å": {"O": [2.35, 2.35, 2.5, 2.5, 2.63, 2.63]}, "guest_off_its_site_Å": 0.51, "largest_move_of_a_host_atom_Å": 0.63, "the_cell's_moment_μB": 1, "moment_on_the_guest_μB": 0.06, "highest_filled_orbital": {"eV": 0.33, "percent_on_the_guest": 2}, "lowest_empty_orbital": {"eV": 0.71, "percent_on_the_guest": 10}}, "-2": {"nearest_atoms_Å": {"O": [2.42, 2.42, 2.49, 2.5, 2.63, 2.63]}, "guest_off_its_site_Å": 0.43, "largest_move_of_a_host_atom_Å": 0.66, "the_cell's_moment_μB": 0, "highest_filled_orbital": {"eV": 0.74, "percent_on_the_guest": 8}, "lowest_empty_orbital": {"eV": 2.87, "percent_on_the_guest": 0}}}}, "HSE06": {"moments_and_shares": "Hirshfeld's and Voronoi's, in our DFT code", "nearest_atoms_of_the_replaced_atom_Å": {"O": [2.03, 2.03, 2.07, 2.07, 2.1, 2.1]}, "by_charge": {"+3": {"nearest_atoms_Å": {"O": [2.48, 2.54, 2.57, 2.64, 2.91, 2.95, 3.0]}, "guest_off_its_site_Å": 1.16, "largest_move_of_a_host_atom_Å": 2.44, "the_cell's_moment_μB": 1, "moment_on_the_guest_μB": 0.01, "highest_filled_orbital": {"eV": 0.13, "percent_on_the_guest": 0}, "lowest_empty_orbital": {"eV": 2.54, "percent_on_the_guest": 2}}, "+1": {"nearest_atoms_Å": {"O": [2.33, 2.55, 2.68, 2.76, 2.79, 3.03]}, "guest_off_its_site_Å": 1.54, "largest_move_of_a_host_atom_Å": 2.52, "the_cell's_moment_μB": 1, "moment_on_the_guest_μB": 0.01, "highest_filled_orbital": {"eV": 0.4, "percent_on_the_guest": 1}, "lowest_empty_orbital": {"eV": 2.72, "percent_on_the_guest": 2}}, "-1": {"nearest_atoms_Å": {"O": [2.34, 2.36, 2.45, 2.5, 2.58, 2.6]}, "guest_off_its_site_Å": 0.46, "largest_move_of_a_host_atom_Å": 0.65, "the_cell's_moment_μB": 1, "moment_on_the_guest_μB": 0.08, "highest_filled_orbital": {"eV": 0.59, "percent_on_the_guest": 6}, "lowest_empty_orbital": {"eV": 2.27, "percent_on_the_guest": 9}}, "-2": {"nearest_atoms_Å": {"O": [2.4, 2.41, 2.48, 2.49, 2.61, 2.61]}, "guest_off_its_site_Å": 0.39, "largest_move_of_a_host_atom_Å": 0.64, "the_cell's_moment_μB": 0, "highest_filled_orbital": {"eV": 0.89, "percent_on_the_guest": 8}, "lowest_empty_orbital": {"eV": 4.17, "percent_on_the_guest": 0}}}}, "DD-RSH-CAM": {"moments_and_shares": "Hirshfeld's and Voronoi's, in our DFT code", "nearest_atoms_of_the_replaced_atom_Å": {"O": [2.01, 2.02, 2.06, 2.06, 2.09, 2.09]}, "by_charge": {"+4": {"nearest_atoms_Å": {"O": [2.52, 2.65, 2.68, 2.74, 2.74, 2.85], "Zn": [3.1]}, "guest_off_its_site_Å": 1.68, "largest_move_of_a_host_atom_Å": 2.24, "the_cell's_moment_μB": 0, "highest_filled_orbital": {"eV": 0.05, "percent_on_the_guest": 0}, "lowest_empty_orbital": {"eV": 4.18, "percent_on_the_guest": 2}}, "+3": {"nearest_atoms_Å": {"O": [2.49, 2.51, 2.56, 2.65, 2.95, 2.98, 3.01]}, "guest_off_its_site_Å": 1.09, "largest_move_of_a_host_atom_Å": 2.46, "the_cell's_moment_μB": 1, "moment_on_the_guest_μB": 0.01, "highest_filled_orbital": {"eV": 0.11, "percent_on_the_guest": 0}, "lowest_empty_orbital": {"eV": 4.68, "percent_on_the_guest": 2}}, "+2": {"nearest_atoms_Å": {"O": [2.5, 2.54, 2.65, 2.67, 2.88, 3.08]}, "guest_off_its_site_Å": 1.64, "largest_move_of_a_host_atom_Å": 2.45, "the_cell's_moment_μB": 2, "moment_on_the_guest_μB": 0.04, "highest_filled_orbital": {"eV": 0.33, "percent_on_the_guest": 0}, "lowest_empty_orbital": {"eV": 4.39, "percent_on_the_guest": 5}}, "0": {"nearest_atoms_Å": {"O": [2.37, 2.37, 2.46, 2.46, 2.53, 2.53]}, "guest_off_its_site_Å": 0.4, "largest_move_of_a_host_atom_Å": 0.61, "the_cell's_moment_μB": 0, "highest_filled_orbital": {"eV": 0.28, "percent_on_the_guest": 5}, "lowest_empty_orbital": {"eV": 4.54, "percent_on_the_guest": 9}}, "-1": {"nearest_atoms_Å": {"O": [2.37, 2.38, 2.45, 2.49, 2.57, 2.59]}, "guest_off_its_site_Å": 0.41, "largest_move_of_a_host_atom_Å": 0.65, "the_cell's_moment_μB": 1, "moment_on_the_guest_μB": 0.07, "highest_filled_orbital": {"eV": 0.75, "percent_on_the_guest": 8}, "lowest_empty_orbital": {"eV": 4.66, "percent_on_the_guest": 9}}, "-2": {"nearest_atoms_Å": {"O": [2.39, 2.39, 2.47, 2.48, 2.6, 2.61]}, "guest_off_its_site_Å": 0.36, "largest_move_of_a_host_atom_Å": 0.61, "the_cell's_moment_μB": 0, "highest_filled_orbital": {"eV": 1.07, "percent_on_the_guest": 10}, "lowest_empty_orbital": {"eV": 5.68, "percent_on_the_guest": 0}}}}}, "structure": {"host": {"relaxed_in": "r²SCAN", "relaxed_by": "our DFT code", "cell": {"a": 6.133, "c": 8.615}, "sites": [["Zn", "4a", 0, 0.225, 0], ["Zn", "4c", 0.2538, 0.2538, 0.375], ["Sn", "4b", 0.5, 0.2339, 0], ["O", "8d", 0.0103, 0.2554, 0.7561], ["O", "8d", 0.2574, 0.4776, 0.9901]], "starting_structure": "a calculated one from the Alexandria database"}, "defect_in_r²SCAN": {"supercell_vectors_Å": [[6.133, 6.133, -8.615], [6.133, -6.133, -8.615], [-6.133, 6.133, -8.615]], "the_16_nearest_atoms_from_the_guest_by_charge_Å": {"+4, not settled": [["O", 2.3, -0.93, 0.4], ["O", -0.14, 1.19, -2.29], ["O", -1.48, 2.04, 0.64], ["O", 0.44, 1.21, 2.27], ["O", 0.15, -1.82, -2.23], ["O", 0.26, -1.85, 2.21], ["O", 1.69, 2.52, -0.02], ["Zn", -1.73, -0.06, -2.64], ["Zn", 1.88, -2.24, -1.31], ["Zn", 1.98, -0.02, 2.53], ["O", -0.96, 3.09, -0.13], ["Zn", -3.12, 1.25, -0.15], ["Zn", -1.44, -2.64, 1.58], ["Zn", 3.26, 1.23, -0.01], ["O", -1.24, -3.47, -0.11], ["Zn", -1.32, 1.3, 3.2]], "+3": [["O", 2.26, -0.99, 0.39], ["O", 0.43, 1.15, 2.24], ["O", -0.16, 1.13, -2.3], ["O", -1.54, 2.01, 0.56], ["O", 0.22, -1.92, 2.18], ["O", 0.13, -1.87, -2.25], ["O", 1.67, 2.45, -0.03], ["Zn", -1.73, -0.14, -2.66], ["Zn", 2.0, -0.06, 2.53], ["Zn", 1.85, -2.29, -1.33], ["O", -1.04, 3.06, -0.19], ["Zn", -3.16, 1.18, -0.23], ["Zn", 3.24, 1.15, -0.03], ["Zn", -1.46, -2.71, 1.55], ["Zn", -1.32, 1.24, 3.18], ["O", 2.94, -1.68, 1.53]], "+1": [["O", 2.35, -0.23, -0.09], ["O", 0.88, 1.42, 2.01], ["O", -1.08, 2.4, 0.36], ["O", 0.74, -1.71, 2.03], ["O", 0.34, 1.4, -2.42], ["O", 0.59, -1.57, -2.46], ["Zn", -1.19, 0.15, -2.85], ["Zn", -2.72, 1.55, -0.42], ["Zn", 2.5, 0.01, 1.95], ["Zn", 2.33, -1.68, -1.35], ["Zn", -0.93, -2.66, 1.54], ["O", -0.75, -3.2, -0.32], ["Zn", -0.81, 1.54, 3.01], ["O", -0.51, 3.42, -0.4], ["O", -2.22, -1.45, -2.31], ["O", -2.53, 1.48, 1.96]], "-1": [["O", -2.02, -1.18, -0.2], ["O", 2.03, -1.18, 0.19], ["O", -0.29, 0.61, -2.4], ["O", 0.3, 0.61, 2.4], ["O", -1.66, 2.03, -0.11], ["O", 1.67, 2.03, 0.11], ["Zn", -1.84, -0.87, -2.3], ["Zn", 1.85, -0.87, 2.3], ["Zn", -3.1, 0.52, -0.03], ["Zn", 3.1, 0.52, 0.02], ["Zn", -1.62, -2.6, 1.1], ["Zn", 1.63, -2.6, -1.11], ["O", 0.1, -2.48, 2.19], ["O", -0.09, -2.48, -2.19], ["Sn", -1.62, 2.13, -2.14], ["Sn", 1.63, 2.13, 2.14]], "-2": [["O", 2.02, -1.31, 0.21], ["O", -2.02, -1.31, -0.23], ["O", 0.3, 0.54, 2.42], ["O", -0.3, 0.54, -2.42], ["O", 1.72, 1.98, 0.11], ["O", -1.72, 1.99, -0.13], ["Zn", 1.84, -0.98, 2.23], ["Zn", -1.83, -0.99, -2.24], ["Zn", 3.07, 0.37, 0.01], ["Zn", -3.08, 0.37, -0.03], ["Zn", -1.62, -2.66, 1.07], ["Zn", 1.62, -2.66, -1.08], ["Sn", 1.64, 2.04, 2.13], ["Sn", -1.64, 2.04, -2.15], ["O", 0.09, -2.59, 2.19], ["O", -0.08, -2.59, -2.21]]}}}, "notes": {"on all the methods": ["Charges from +4 to −2 were calculated, in a supercell of 112 atoms whose images lie 12.2 Å apart. There, at one mean-value k-point, away from Γ, VASP relaxed 125 defect structures with PBEsol, and then, with r²SCAN, the best at each charge that the defect held. A relaxation stops, often at its first step in the second functional, once it is predicted to gain under 4 meV more in the first or 8 meV in the second (16 after its first step), and that gain is counted. One that runs out of steps may have up to 50 meV left. The size correction (after Kumagai and Oba) uses a static permittivity of 10.9. Of the structures in PBEsol, 56 began from random distortions, at charges of +4, +3, +1, 0, −1 and −2, and 27 of these came to no usable end. Where PBEsol left other forms near the best there, the lowest few were relaxed in r²SCAN too. Last, twelve in PBEsol began from the best structure of a nearby charge. That stage found no clearly lower state that is counted.", "Only the nearest neighbours are listed, so longer bonds may be left out.", "Every value leaves out spin–orbit coupling, which in r²SCAN hardly changes the host's gap.", "The host was relaxed with its symmetry kept. On a coarser k-mesh that both codes took, VASP's gap with the supercell's PAW files differs from our DFT code's in HSE06 by −0.052 eV (−1.6%), and in DD-RSH-CAM by −0.070 eV (−1.5%). The conduction-band bottom is set by our DFT code's gap, so depths below it from VASP's cells would change by as much against VASP's own.", "DD-RSH-CAM's share of exact exchange comes from the electronic permittivity in r²SCAN, and wasn't made self-consistent. Fitted to the screening in the random-phase approximation on r²SCAN's bands, its inverse range is 1.46 Å⁻¹.", "The search can still miss a lower structure. In 91 settled defects of a random sample, twelve further random starting structures at each charge that they held lowered the least energy at some Fermi level by over 0.1 eV in 11, in r²SCAN's first supercell. The median of those falls was 0.4 eV (17% of the gap), and the largest 1.9 eV. Counting unstable charges too, 27 of 424 states fell by over 0.1 eV. This record's values include no such further random structures.", "To scale any error here, 0.1 eV is 3.1% of this crystal's gap in HSE06. The tests and other runs of ours that the methods' notes cite mostly used earlier builds of the programs."], "on r²SCAN": ["At a charge of +4, r²SCAN in our DFT code has a state with opposed moments and no net spin that lies 0.08 eV lower on the same structure. It has a carrier in a wide orbital, which that functional's narrow gap favours, so it may be false.", "Aligned by the mean electrostatic potential, HSE06's valence-band top lies 0.96 eV below r²SCAN's, and its conduction-band bottom 0.30 eV above r²SCAN's, whose gap is 2.01 eV with the supercell's settings. Unless it is said below, a deep level stays put while those edges move, so its depth changes by that edge's shift.", "With r²SCAN, VASP also relaxed the states that are stable or nearly so in a larger supercell, of 280 atoms whose images lie 16.2 Å apart, and corrected them likewise. That changed their energies by −0.06 eV at +4, +0.05 eV at +3, +0.08 eV at +2, +0.08 eV at +1, +0.05 eV at 0, −0.05 eV at −1, −0.05 eV at −1 with the hole trapped, −0.10 eV at −1 with the hole trapped in another way and −0.17 eV at −2. The results include those changes, while the structures and the relaxation that follows a capture are the first cell's. Any other charge takes the change of the nearest one that was repeated without a trapped carrier. Counting from the valence-band top, the first cell alone gave (+4/+3) at 0.09 eV; (+3/+1) at 0.52 eV; (+1/−1) at 1.20 eV; (−1/−2) at 2.08 eV. Not all of that is settled. A still larger cell might move (+4/+3) and (−1/−2) by up to as much again, either way.", "The level (+3/+1) takes more than one electron at once (negative U), and there the charge +2 lies 0.63 eV higher. It isn't clear whether one of its orbitals shifts with a band edge from r²SCAN to HSE06, which leaves its donor level, its acceptor level and its level (+4/+3) unsettled.", "At a charge of −2, it has 6 O at 2.42 to 2.63 Å, where Sn had 6 O at 2.03 to 2.11 Å, and lies 0.4 Å off the site. At a charge of −1, with one unpaired electron and 59% of the atoms' spin on two O, it has 6 O at 2.35 to 2.63 Å, where Sn had 6 O at 2.03 to 2.11 Å, and lies 0.5 Å off the site. At a charge of +1, with one unpaired electron and 60% of the atoms' spin on two O, it has 5 O at 2.37 to 2.82 Å, where Sn had 6 O at 2.03 to 2.11 Å (of which 2 O are now 3.48 to 3.64 Å away), and lies 1.6 Å off the site, and one O atom has moved 2.5 Å off its site, and two O have formed a bond of 1.39 Å. At a charge of +3, with one unpaired electron and 64% of the atoms' spin on two O, it has 7 O at 2.49 to 2.96 Å, where Sn had 6 O at 2.03 to 2.11 Å (of which 1 O is now 3.24 Å away), and lies 1.1 Å off the site, and one O atom has moved 2.4 Å off its site, and two O have formed a bond of 1.38 Å. At a charge of +4, it has 7 O at 2.51 to 3.03 Å, where Sn had 6 O at 2.03 to 2.11 Å (of which 1 O is now 3.24 Å away), and lies 1.2 Å off the site, and one O atom has moved 2.3 Å off its site, and two O have formed a bond of 1.40 Å.", "These energies put the crystal 7 meV per atom above its competing phases of other formulas, which is within the functional's error, so it is taken as level with them, which narrows the chemical potentials' range or fixes them.", "At a charge of −2 the defect can capture a hole from the valence-band top, which frees 1.96 eV. The atoms then move, by 1.9 amu^½ Å in mass-weighted distance, and give 0.46 eV to phonons, so the emission peaks at 1.49 eV. Of that relaxation, 0.25 eV is the correction for the cell's size, mostly for the ions' polarisation beyond it. The motion and its forces are only those within the cell. The two states' parabolas cross 1.2 eV up, which is the classical barrier to capture without light. Any error in HSE06's gap passes into these energies. With the atoms held, the captured hole's level lies near its band as the supercell's own run has that, which needn't be at the edge from which these energies count. So it may be mixed with that band's states, which would weaken the forces, and the phonons' energy, the Huang–Rhys factor and any emission's width aren't settled. The hole is taken from its band's edge, though by this method it first traps itself in this crystal, by 0.42 eV, which would lower the zero-phonon line by as much. In our tests of an earlier version of this method in GaN, emission peaks were 0.15 to 0.9 eV too low, or 4 to 26% of its gap.", "The energy at a charge of +4 turns on whether one of its orbitals shifts with a band edge from r²SCAN to HSE06, so neither that nor its levels are settled. Whether a charge more positive than +3 is stable isn't known, since that turns on an energy that this method can't give.", "These numbers aren't settled, and are only for information. With the Fermi level at the valence-band top, the formation energy came out at 3.88 eV at a charge of +4, 5.25 eV at +2 and 6.33 eV at 0. Counted from the valence-band top, the runs put the level (+4/+3) at 0.20 eV and the level (+1/−1) at 1.13 eV.", "O₂ is taken as no richer than at 1000 K and 1 bar, and all else is at 0 K.", "The supercell's shape and volume were held, and the strain around this Ba reaches its images, so the formation energies may be too high or too low.", "The level (+3/+1) lies inside r²SCAN's own valence band, and would leave the gap if it moved with that edge to HSE06's. By this method, the last hole at a charge of +3 is bound hardly more deeply, if at all, than one that traps itself in the perfect crystal, which gains 0.42 eV with its self-interaction avoided. So it may belong or pass to the host, and that charge may not be stable. HSE06 often makes so wide a gap too narrow, by a few tenths of an eV or, in the widest, by over 2 eV, so levels may lie further from one edge or both than is given, and one just inside the true gap may be missed. The edges' error also passes into the formation energies of charged states, and of those with a shallow or localised carrier.", "At a charge of +3, some of the holes are in a bond between the host's own O atoms. In r²SCAN the lowest such bond that we found in the perfect crystal, calculated likewise, has its own level (+2/0) 0.09 eV below the valence-band top. To move two of the defect's holes into one far away would cost 1.27 eV at +3. The perfect crystal wasn't tried with several such bonds, which may attract each other, so a level at which a second one forms may still be the host's.", "The chemical potentials rest on energies at 0 K in r²SCAN, by our DFT code, of the elements, the host and any competing phases, each relaxed within its symmetry and searched for lower magnetic states in small cells. Those phases were picked from lists of known and predicted crystals by earlier calculations and learned potentials' estimates, so one may have been missed. Unmeasured cells that seem to be only the host with a little of the guest weren't counted.", "Between the charges +4 and +3 this Ba's Bader charge changes by only 0.01 e, so the carriers that make that difference probably lie mostly on the host's atoms.", "Between the charges +3 and +1 this Ba's Bader charge changes by only 0.04 e, so the carriers that make that difference probably lie mostly on the host's atoms.", "Between the charges +1 and −1 this Ba's Bader charge changes by only 0.02 e, so the carriers that make that difference probably lie mostly on the host's atoms.", "Between the charges −1 and −2 this Ba's Bader charge changes by only 0.06 e, so the carriers that make that difference probably lie mostly on the host's atoms.", "This Ba has no valence electron left to give once the defect's charge is −2, so at +4 the further holes are on the host's atoms."], "on HSE06": ["Our DFT code then relaxed the perfect cell and ten of the defect's structures in HSE06, on the same lattice. The perfect cell's atoms moved by up to 0.02 Å, which gained 0.13 eV, and the defect's structures were given the same moves beforehand. The valence-band top and the gap of 3.31 eV are HSE06's by our DFT code for the crystal's own cell, whose atoms were relaxed likewise, but on a k-mesh and with its symmetry kept. That widened the gap by 0.04 eV.", "At each structure's end our DFT code searched for a lower electronic state, with the net spin free. The atoms were held in that search, so it can miss a state that is lower only once they have moved. At a charge of +4 the state that counts is that search's, with opposed moments and no net spin, and lies 0.37 eV below the state with no net spin from which the search began, which is part of its gain on relaxing. At a charge of 0 the state that counts is that search's, with opposed moments and no net spin, and lies 0.93 eV below the state with no net spin from which the search began, which is part of its gain on relaxing.", "At a charge of −1 the defect was also relaxed from the structure and spin that it first had in DD-RSH-CAM, which gave the state that counts, whose gain on relaxing is from there.", "With r²SCAN, VASP also relaxed the states that are stable or nearly so in a larger supercell, of 280 atoms whose images lie 16.2 Å apart, and corrected them likewise. That changed their energies by −0.06 eV at +4, +0.05 eV at +3, +0.08 eV at +2, +0.08 eV at +1, +0.05 eV at 0, −0.05 eV at −1 and −0.17 eV at −2. HSE06 wasn't run in that cell, and its energies at those charges are given the same changes. A still larger cell might move a level by up to as much again, either way. Any other charge takes the change of the nearest one that was repeated without a trapped carrier. Where its own hole is spread and not trapped, that state takes the change of the one without it.", "As the Fermi level rises through the gap, the defect's charge goes from +3 to +1, then −1, then −2. (+3/+1) lies 0.67 eV above the valence-band top and 2.64 eV below the conduction-band bottom. It takes more than one electron at once, but there the charge +2 lies 0.04 eV higher, so near that a negative U isn't shown. (+1/−1) lies 1.31 eV above the valence-band top and 2.00 eV below the conduction-band bottom. It takes more than one electron at once, but there the charge 0 lies 0.01 eV higher, so near that a negative U isn't shown. (−1/−2) lies 1.70 eV above the valence-band top and 1.61 eV below the conduction-band bottom.", "Counting from the valence-band top, the study from r²SCAN's energies, in HSE06's gap of 3.27 eV on r²SCAN's structure, has (+4/+3) at 0.20 eV; (+3/+1) at 0.54 eV; (+1/−1) at 1.13 eV; (−1/−2) at 1.96 eV. Not all of that study's levels are settled.", "At a charge of −2, it has 6 O at 2.40 to 2.61 Å, where Sn had 6 O at 2.02 to 2.10 Å, and lies 0.4 Å off the site. At a charge of −1, with one unpaired electron and 75% of the atoms' spin on one O, it has 6 O at 2.34 to 2.60 Å, where Sn had 6 O at 2.02 to 2.10 Å, and lies 0.5 Å off the site. At a charge of +1, with one unpaired electron and 88% of the atoms' spin on two O, it has 5 O at 2.33 to 2.79 Å, where Sn had 6 O at 2.02 to 2.10 Å (of which 2 O are now 3.48 to 3.61 Å away), and lies 1.5 Å off the site, and one O atom has moved 2.5 Å off its site, and two O have formed a bond of 1.30 Å. At a charge of +3, with one unpaired electron and 87% of the atoms' spin on two O, it has 7 O at 2.48 to 3.00 Å, where Sn had 6 O at 2.02 to 2.10 Å (of which 1 O is now 3.32 Å away), and lies 1.2 Å off the site, and one O atom has moved 2.4 Å off its site, and two O have formed a bond of 1.30 Å.", "At a charge of +4 it can rearrange, but the best such structure that was found misses being stable by 0.14 eV where it comes nearest: it has 6 O at 2.54 to 2.81 Å and 1 Zn at 3.09 Å, where Sn had 6 O at 2.02 to 2.10 Å and 1 Zn at 3.09 Å (of which 2 O are now 3.62 Å away), and lies 1.7 Å off the site, and one O atom has moved 2.3 Å off its site, and two O have formed a bond of 1.30 Å.", "The defect's own relaxation in HSE06 gained 1.00 eV at +4, 0.23 eV at +3, 0.37 eV at +2, 0.27 eV at +1, 1.19 eV at 0, 0.03 eV at −1 and 0.02 eV at −2.", "At a charge of −2 the defect can capture a hole from the valence-band top, which frees 1.70 eV. The atoms then move, by 3.3 amu^½ Å in mass-weighted distance, and give 0.75 eV to phonons, so the emission peaks at 0.95 eV. Of that relaxation, 0.26 eV is the correction for the cell's size, mostly for the ions' polarisation beyond it. The motion and its forces are only those within the cell. By the forces that set off that motion, the phonons' mean energy is 40 meV, and so the Huang–Rhys factor is 19. That makes the band 0.41 eV wide at half its height in the cold, and 0.51 eV at 300 K. The two states' parabolas cross 0.30 eV up, which is the classical barrier to capture without light. Any error in HSE06's gap passes into these energies. Stiff modes rule the phonons' mean energy, so the Huang–Rhys factor is a lower bound. This hybrid's light, as it's calculated here, wasn't checked against measurement.", "In the study in r²SCAN, the last hole at a charge of +3 is bound hardly more deeply, if at all, than one that traps itself in the perfect crystal, which gains 0.42 eV with its self-interaction avoided. So it may belong or pass to the host, and that charge may not be stable. HSE06 often makes so wide a gap too narrow, by a few tenths of an eV or, in the widest, by over 2 eV, so levels may lie further from one edge or both than is given, and one just inside the true gap may be missed.", "The search can miss holes that are trapped on separate anions, and the hybrid was given a further start for them only where its notes say so, on one choice of atoms. So a state with several holes may lie lower than any here, by some tenths of an eV or more, which would move or add levels on the valence band's side.", "At a charge of +3, some of the holes are in a bond between the host's own O atoms. In HSE06 the lowest such bond that we found in the perfect crystal, calculated likewise, has its own level (+2/0) 0.03 eV above the valence-band top. To move two of the defect's holes into one far away would cost 1.29 eV at +3. The perfect crystal wasn't tried with several such bonds, which may attract each other, so a level at which a second one forms may still be the host's."], "on DD-RSH-CAM": ["Our DFT code then relaxed the perfect cell and eleven of the defect's structures in DD-RSH-CAM, on the same lattice. The perfect cell's atoms moved by up to 0.04 Å, which gained 0.55 eV, and the defect's structures were given the same moves beforehand. The valence-band top and the gap of 4.78 eV are DD-RSH-CAM's by our DFT code for the crystal's own cell, whose atoms were relaxed likewise, but on a k-mesh and with its symmetry kept. That widened the gap by 0.08 eV. DD-RSH-CAM's share of exact exchange falls from 100% at short range to 24% at long range, which is the inverse of the crystal's electronic permittivity, and is half way between at 0.3 Å.", "At each structure's end our DFT code searched for a lower electronic state, with the net spin free. The atoms were held in that search, so it can miss a state that is lower only once they have moved. At a charge of +4 the state that counts is that search's, with opposed moments and no net spin, and lies 1.08 eV below the state with no net spin from which the search began, which is part of its gain on relaxing. At a charge of 0 the state that counts is that search's, with opposed moments and no net spin, and lies 1.85 eV below the state with no net spin from which the search began, which is part of its gain on relaxing.", "At a charge of −1 the defect was also relaxed from the structure and spin that it first had in HSE06, which gave no clearly lower state that it holds tightly. At a charge of +1 the defect was also relaxed from this hybrid's state at a charge of 0, with a further hole put on another O nearby, which gave no clearly lower state with that hole trapped.", "With r²SCAN, VASP also relaxed the states that are stable or nearly so in a larger supercell, of 280 atoms whose images lie 16.2 Å apart, and corrected them likewise. That changed their energies by −0.06 eV at +4, +0.05 eV at +3, +0.08 eV at +2, +0.08 eV at +1, +0.05 eV at 0, −0.05 eV at −1 and −0.17 eV at −2. DD-RSH-CAM wasn't run in that cell, and its energies at those charges are given the same changes. A still larger cell might move a level by up to as much again, either way. Any other charge takes the change of the nearest one that was repeated without a trapped carrier. Where its own hole is spread and not trapped, that state takes the change of the one without it.", "As the Fermi level rises through the gap, the defect's charge goes from +4 to +3, then +2, then 0, then −1, then −2. (+4/+3) lies 1.10 eV above the valence-band top and 3.68 eV below the conduction-band bottom. (+3/+2) lies 1.58 eV above the valence-band top and 3.20 eV below the conduction-band bottom. (+2/0) lies 1.93 eV above the valence-band top and 2.84 eV below the conduction-band bottom. It takes more than one electron at once, but there the charge +1 lies 0.01 eV higher, so near that a negative U isn't shown. (0/−1) lies 2.63 eV above the valence-band top and 2.15 eV below the conduction-band bottom. (−1/−2) lies 3.03 eV above the valence-band top and 1.75 eV below the conduction-band bottom.", "Counting from the valence-band top, the study from r²SCAN's energies, in HSE06's gap of 3.3 eV, has (+4/+3) at 0.20 eV; (+3/+1) at 0.54 eV; (+1/−1) at 1.13 eV; (−1/−2) at 1.96 eV. That puts (+4/+3) 3.07 eV, (+3/+1) 2.73 eV, (+1/−1) 2.14 eV and (−1/−2) 1.31 eV below HSE06's conduction-band bottom. Not all of that study's levels are settled.", "At a charge of −2, it has 6 O at 2.39 to 2.61 Å, where Sn had 6 O at 2.01 to 2.09 Å, and lies 0.4 Å off the site. At a charge of −1, with one unpaired electron and 84% of the atoms' spin on one O, it has 6 O at 2.37 to 2.59 Å, where Sn had 6 O at 2.01 to 2.09 Å, and lies 0.4 Å off the site. At a charge of 0, it has 6 O at 2.37 to 2.53 Å, where Sn had 6 O at 2.01 to 2.09 Å, and lies 0.4 Å off the site. At a charge of +2, with two unpaired electrons and 91% of the atoms' spin on three O, it has 5 O at 2.50 to 2.88 Å, where Sn had 6 O at 2.01 to 2.09 Å (of which 2 O are now 3.55 to 3.72 Å away), and lies 1.6 Å off the site, and one O atom has moved 2.4 Å off its site, and two O have formed a bond of 1.27 Å. At a charge of +3, with one unpaired electron and 93% of the atoms' spin on two O, it has 7 O at 2.49 to 3.01 Å, where Sn had 6 O at 2.01 to 2.09 Å (of which 1 O is now 3.28 Å away), and lies 1.1 Å off the site, and one O atom has moved 2.5 Å off its site, and two O have formed a bond of 1.28 Å.", "The defect's own relaxation in DD-RSH-CAM gained 2.46 eV at +4, 0.44 eV at +3, 0.79 eV at +2, 0.48 eV at +1, 2.63 eV at 0, 0.46 eV at −1 and 0.04 eV at −2.", "At a charge of −1 the defect can capture a hole from the valence-band top, which frees 2.63 eV. The atoms then move, by 3.5 amu^½ Å in mass-weighted distance, and give 1.11 eV to phonons, so the emission peaks at 1.52 eV. Of that relaxation, 0.28 eV is the correction for the cell's size, mostly for the ions' polarisation beyond it. The motion and its forces are only those within the cell. By the forces that set off that motion, the phonons' mean energy is 46 meV, and so the Huang–Rhys factor is 24. That makes the band 0.53 eV wide at half its height in the cold, and 0.63 eV at 300 K. The two states' parabolas cross 0.52 eV up, which is the classical barrier to capture without light. Any error in DD-RSH-CAM's gap passes into these energies. Stiff modes rule the phonons' mean energy, so the Huang–Rhys factor is a lower bound. This hybrid's light, as it's calculated here, wasn't checked against measurement.", "In the study in r²SCAN, the last hole at a charge of +4 and +2 is bound hardly more deeply, if at all, than one that traps itself in the perfect crystal, which gains 0.42 eV with its self-interaction avoided. So it may belong or pass to the host, and those charges may not be stable. In our tests on oxides of Zn, Cd or main-group metals, DD-RSH-CAM's gap was usually wider than the measured one, in nine of them by 0.7 eV on average. So this gap may be too wide, and levels may lie nearer one edge or both than is given.", "The search can miss holes that are trapped on separate anions, and the hybrid was given a further start for them only where its notes say so, on one choice of atoms. So a state with several holes may lie lower than any here, by some tenths of an eV or more, which would move or add levels on the valence band's side.", "At a charge of +4, +3 or +2, some of the holes are in a bond between the host's own O atoms. In DD-RSH-CAM the lowest such bond that we found in the perfect crystal, calculated likewise, has its own level (+2/0) 1.11 eV above the valence-band top. To move two of the defect's holes into one far away would cost 0.46 eV at +4, 1.30 eV at +3 and 1.65 eV at +2. The perfect crystal wasn't tried with several such bonds, which may attract each other, so a level at which a second one forms may still be the host's.", "A further hole began with its spin parallel to the others. ", "This Ba has no valence electron left to give once the defect's charge is −2, so at 0 the further holes are on the host's atoms."]}, "run_times": ["HSE06 single point, with a search for lower states, in our DFT code (112 atoms): 18 s on one H100.", "HSE06 relaxation, with a search for lower states, in our DFT code (112 atoms): 21 s on one H200.", "HSE06 band edges of the host in our DFT code (28 atoms): 30 s on 16 vCPUs (AMD EPYC).", "HSE06 relaxation of the host's own cell in our DFT code (28 atoms): 87 s on 8 vCPUs (AMD EPYC).", "HSE06 band edges of the host in our DFT code (28 atoms): 61 s on 8 vCPUs (AMD EPYC).", "HSE06 relaxation, with a search for lower states, in our DFT code, 11 runs (112 atoms): 482 to 3,421 s each on 16 vCPUs (AMD EPYC, Intel Xeon).", "DD-RSH-CAM single point, with a search for lower states, in our DFT code, 2 runs (112 atoms): 419 to 888 s each on 16 vCPUs (AMD EPYC).", "DD-RSH-CAM relaxation, with a search for lower states, in our DFT code, 12 runs (112 atoms): 544 to 13,002 s each on 16 vCPUs (AMD EPYC, Intel Xeon).", "DD-RSH-CAM band edges of the host in our DFT code (28 atoms): 41 s on 16 vCPUs (AMD EPYC).", "DD-RSH-CAM relaxation of the host's own cell in our DFT code (28 atoms): 169 s on 8 vCPUs (Intel Xeon).", "DD-RSH-CAM band edges of the host in our DFT code (28 atoms): 123 s on 8 vCPUs (AMD EPYC).", "HSE06 single point, with a search for lower states, in our DFT code (112 atoms): 3,043 s on 16 vCPUs (Intel Xeon).", "HSE06 single point of a reference in our DFT code, 2 runs (1 to 2 atoms): 19 to 22 s each on 8 vCPUs (AMD EPYC).", "r²SCAN single point, with a search for lower states, in our DFT code, 6 runs (112 atoms): 41 to 187 s each on 16 vCPUs (AMD EPYC, Intel Xeon).", "r²SCAN single point of a reference in our DFT code, 2 runs (1 to 2 atoms): 2 to 3 s each on 8 vCPUs (AMD EPYC).", "G₀W₀ of the host in our DFT code (28 atoms): 31 s on 16 vCPUs (AMD EPYC).", "G₀W₀ of a doped supercell in our DFT code (112 atoms): 112 s on 16 vCPUs (AMD EPYC)."]}